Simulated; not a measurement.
{"material": "amorphous Zr₂Al₂O₇", "defect": "interstitial Li", "method": "These results are calculated by density functional theory, in the hybrid HSE06 unless a key names another functional. The film is modelled by 6 periodic cells, with no surface, which were chosen from 8 for a low energy and a wide gap. First the learned potential PET-MAD-S 1.6 quenched them from the melt at about 60 K/ps, with springs to keep hot anions from pairing. r²SCAN then aged each by keeping whichever of over 100 local disturbances lowered it, and r²SCAN+rVV10 relaxed it to zero stress. Plain r²SCAN then relaxed its atoms once more. Each site is a random hollow of a cell. The film only relaxes about the defect, and isn't melted or annealed with it, so an impurity that was there during growth may be bonded otherwise. The search can move the defect by a bond or more, and to another place at each charge. Our plane-wave PAW DFT code relaxed each charge at fixed volume and spin, first in r²SCAN (500 eV) from distorted starts and from the neighbouring charges' structures, and then in HSE06 (450 eV) from the best of those, at Γ. Spin–orbit coupling and zero-point motion are left out. Charged cells have Kumagai and Oba's correction, and vertical levels that of Gake et al., both in our own code, with the film's dielectric constants from perturbation theory in r²SCAN, at Γ in one to three of its cells.", "known_error": "In our tests, mostly on vacancies, H and main-group guests in oxides and nitrides, a site's thermodynamic level in HSE06 moved by 0.05 eV in VASP at the same structures (root mean square), by 0.2 in a cell four times as large, and by 0.2 with 60% more starts, which moved a mean of six sites by 0.1. Most hardly moved, and a few by 1 eV or more. Those starts moved HSE06's vertical levels by 0.4 eV, and formation energies in both HSE06 and r²SCAN by 0.2, apart from two sites in Si₃N₄. Where we compared them, HSE06's gaps of such cells lay from about 1.5 eV under measured ones (SiO₂ and AlN) to about 1 over (Nb₂O₅), so whether a level near an edge is in a real film's gap isn't settled.", "check_against_measurements": "In HSE06, eleven vertical levels in amorphous oxides were 0.9 eV from measured absorption, photoemission and detrapping energies (root mean square), which misses our bar of 0.6, though an absorption also has the attraction that these leave out. The error in a change was 1.2 eV, against 2.1 for predicting none. HSE06's thermodynamic levels in two silicate glasses failed against redox potentials in melts: under 80% of pairs were in order, and changes were worse than predicting none. A melt compensates each charge and these cells don't, and the errors follow the defect's charge, by about 1 eV for each unit.", "definitions": "A level is the Fermi level at which two relaxed charges are equal in energy, whatever barrier lies between them. A vertical level keeps the atoms of its first charge, and has no attraction between electron and hole. Each method's edges are its own highest filled and lowest empty levels of the same cell with nothing added. They can be tail states, and they and the film's own traps can lie on the miscoordinated atoms that a fast quench leaves. U is the level at which a charge gains an electron less that at which it loses one. It is given only at sites where every carrier is on or beside the defect, and the spin on the Li changes in both steps with no bond between anions made or broken, so its mean needn't be the difference of the mean levels. A carrier counts as spread if under about half of it lies in a sphere of 15 atoms' volume. So small a cell can't hold a shallow, hydrogen-like state. A state with no unpaired electron is spin-restricted. Each method has its own state of each charge, which is the lowest that it found, except that one with a spread carrier has to be 0.7 eV lower to count, and one with a carrier trapped elsewhere 0.5 eV. Charges that weren't tried can be lower, as the film itself can trap further carriers. A bond is any contact within 0.45 Å of the covalent radii's sum that no third atom bridges at over 80°. Formation energies have the Fermi level at the method's own valence edge, and exchange atoms with bcc Li. They leave out what the glass itself gained, where undoing the defect shows a gain. If the Li held all the change, its formal valence would be the charge. An atom's spin or share is that in its Voronoi cell.", "charges_tried": ["+1", "0"], "site": "1 of 6", "place_angstrom": [9.03, 6.56, 7.01], "the_host_cells_atoms_by_number_of_bonds_in_r2scan": {"Al": {"4": 6, "5": 12, "6": 2}, "O": {"3": 49, "4": 20, "5": 1}, "Zr": {"5": 1, "6": 5, "7": 11, "8": 3}}, "structure_before_relaxing_made_from_the_r2scan_host": {"lattice_angstrom": [[10.687, 0.014, -0.02], [0.013, 10.925, -0.003], [-0.019, -0.003, 10.468]], "positions_angstrom": {"Al1": [6.76, 8.61, 7.38], "Al2": [6.93, 5.65, 7.02], "Al3": [1.57, 10.05, 5.78], "Al4": [-0.47, 3.11, 3.59], "Al5": [4.49, 10.68, 9.73], "Al6": [6.2, 10.56, 2.06], "Al7": [4.22, 9.47, 6.69], "Al8": [9.28, 9.75, 7.52], "Al9": [1.66, 5.19, 5.63], "Al10": [7.29, 9.53, 4.71], "Al11": [7.59, 9.87, 10.31], "Al12": [4.49, 6.7, 8.56], "Al13": [7.41, 6.09, 4.16], "Al14": [9.52, 4.32, 1.08], "Al15": [3.92, 2.64, 0.07], "Al16": [1.07, 5.98, 2.55], "Al17": [9.47, 0.79, 5.26], "Al18": [6.32, 3.26, 4.87], "Al19": [4.49, 6.58, 5.16], "Al20": [0.92, 8.93, 2.6], "O21": [3.4, 10.61, 5.44], "O22": [5.0, 8.1, 7.64], "O23": [8.96, 2.8, 2.08], "O24": [4.42, 8.3, 1.84], "O25": [9.03, 2.48, 4.87], "O26": [7.28, 6.44, 2.33], "O27": [1.85, 5.67, 0.85], "O28": [8.64, 0.37, 6.73], "O29": [8.76, 5.89, 5.44], "O30": [1.59, 9.46, 4.12], "O31": [7.3, 7.07, 8.02], "O32": [1.84, 4.18, 7.26], "O33": [-0.1, 4.56, 2.58], "O34": [3.35, 9.39, 9.82], "O35": [4.6, 3.74, 5.22], "O36": [5.9, 10.43, 0.28], "O37": [7.5, 9.87, 8.48], "O38": [0.56, 0.66, 5.73], "O39": [7.86, 1.96, 8.69], "O40": [0.34, 3.85, 5.24], "O41": [8.67, 10.65, 4.12], "O42": [4.57, 6.05, 3.49], "O43": [3.37, 0.95, -0.08], "O44": [6.15, 1.55, 5.48], "O45": [7.76, 4.23, 10.83], "O46": [3.23, 2.04, 6.56], "O47": [9.56, 6.17, 0.76], "O48": [4.72, 6.81, 10.28], "O49": [3.39, 5.73, 6.22], "O50": [5.83, 9.82, 3.61], "O51": [10.38, 10.58, 8.75], "O52": [10.85, 1.46, 3.15], "O53": [6.22, 6.38, 5.51], "O54": [2.86, 2.98, 1.46], "O55": [1.32, 1.43, 8.67], "O56": [3.83, 11.28, 2.9], "O57": [-0.14, 3.57, 10.28], "O58": [8.04, 7.96, 3.96], "O59": [2.02, 7.59, 2.29], "O60": [8.65, 0.41, 0.11], "O61": [5.28, 2.63, 3.27], "O62": [5.44, 5.22, 8.05], "O63": [10.5, 7.3, 3.24], "O64": [6.11, 9.84, 6.15], "O65": [4.06, 8.25, 5.14], "O66": [10.73, 9.19, 6.3], "O67": [0.7, 6.62, 6.08], "O68": [2.1, 5.26, 3.86], "O69": [5.67, 2.58, 10.62], "O70": [5.45, 2.52, 7.94], "O71": [8.13, 8.13, -0.07], "O72": [1.08, 8.46, 9.91], "O73": [8.28, 4.87, 8.16], "O74": [7.13, 3.94, 6.31], "O75": [0.46, 0.96, 0.63], "O76": [10.11, 9.51, 1.95], "O77": [4.85, 10.79, 8.02], "O78": [7.09, 1.13, 2.26], "O79": [2.7, 6.63, 8.82], "O80": [5.02, 4.55, 1.55], "O81": [10.09, 2.78, 7.62], "O82": [0.17, 5.92, 8.7], "O83": [8.25, 8.75, 6.21], "O84": [7.69, 9.65, 1.75], "O85": [3.33, 3.76, 9.31], "O86": [1.99, 10.05, 1.59], "O87": [2.6, 2.41, 3.89], "O88": [2.4, 9.23, 7.21], "O89": [7.17, 4.32, 3.7], "O90": [9.74, 8.08, 8.17], "Zr91": [3.94, 3.85, 7.23], "Zr92": [2.01, 1.23, 2.18], "Zr93": [6.78, 3.53, 9.09], "Zr94": [1.47, 4.69, 9.6], "Zr95": [6.59, 0.8, 7.35], "Zr96": [9.14, 0.49, 2.08], "Zr97": [9.2, 3.98, 6.33], "Zr98": [3.71, 4.08, 3.12], "Zr99": [3.67, 9.29, 3.45], "Zr100": [9.92, 1.6, 9.38], "Zr101": [9.8, 7.68, 5.22], "Zr102": [2.82, 7.72, 0.36], "Zr103": [8.96, 6.59, 9.25], "Zr104": [1.26, 2.2, 6.86], "Zr105": [5.43, 6.49, 1.69], "Zr106": [4.16, 1.43, 4.74], "Zr107": [1.51, 10.52, 9.91], "Zr108": [8.81, 7.86, 1.89], "Zr109": [6.8, 3.1, 1.9], "Zr110": [1.06, 7.73, 7.9], "Li111": [9.03, 6.56, 7.01]}}, "gap_in_hse06_ev": 5.54, "gap_in_r2scan_ev": 4.32, "levels": [{"charges": "+1/0", "above_valence_edge_in_hse06_ev": 4.71, "below_conduction_edge_in_hse06_ev": 0.83, "above_valence_edge_in_r2scan_ev": 3.8, "notes_on_hse06": ["Here the spin changes on the atoms beside the Li, and hardly on the Li itself."]}], "vertical_levels": [{"from_charge": "0", "to_charge": "+1", "above_valence_edge_in_hse06_ev": 3.58, "below_conduction_edge_in_hse06_ev": 1.96}], "states_in_hse06": [{"charge": "+1", "unpaired_electrons": 0, "lowest_of_the_charges_tried_at_fermi_levels": "below 4.71 eV", "formation_energy_in_r2scan_ev": -2.56, "correction_included_in_hse06_ev": 0.15, "bonds_of_the_added_Li": "O at 1.78, O at 1.79, O at 1.86, O at 1.88 Å", "unpaired_electrons_tried_in_either_method": [0], "starts": {"HSE06": 1, "r²SCAN": 8}, "largest_force_ev_per_angstrom": 0.025, "relaxed_positions_of_atoms_that_moved_over_0.15_angstrom": {"Al6": [6.15, 10.66, 2.17], "O21": [3.27, 10.59, 5.28], "O24": [4.24, 8.19, 1.87], "O30": [1.09, 8.99, 4.42], "O33": [0.0, 4.44, 2.49], "O34": [3.35, 9.44, 9.98], "O50": [5.97, 9.52, 3.59], "O52": [10.88, 1.48, 2.98], "O55": [1.3, 1.5, 8.49], "O56": [4.46, 11.26, 2.85], "O58": [8.2, 7.97, 4.0], "O59": [1.76, 7.6, 2.07], "O63": [10.39, 7.04, 3.19], "O66": [10.7, 9.17, 6.54], "O75": [0.73, 0.78, 0.47], "O86": [2.24, 10.21, 2.4], "O88": [2.36, 9.43, 7.34], "O90": [9.62, 8.01, 8.32], "Zr99": [3.91, 9.35, 3.48], "Zr101": [10.08, 7.83, 5.02], "Zr103": [8.88, 6.49, 9.43], "Zr104": [1.2, 2.26, 6.67], "Zr107": [1.65, 10.6, 9.49], "Li111": [8.68, 7.14, 6.97]}}, {"charge": "0", "unpaired_electrons": 1, "carriers": "on or beside the defect", "lowest_of_the_charges_tried_at_fermi_levels": "above 4.71 eV", "formation_energy_in_r2scan_ev": 1.24, "bonds_of_the_added_Li": "O at 1.79, O at 1.83, O at 1.90, O at 1.91 Å", "atoms_with_most_spin": [{"atom": "Zr101", "spin": 0.49, "from_the_added_atom_angstrom": 2.4, "bonds": "O at 2.12, O at 2.15, O at 2.17, O at 2.17, O at 2.17, O at 2.35, O at 2.37 Å"}, {"atom": "Zr110", "spin": 0.14, "from_the_added_atom_angstrom": 3.0, "bonds": "O at 2.09, O at 2.11, O at 2.13, O at 2.16, O at 2.17, O at 2.25, O at 2.36 Å"}], "unpaired_electrons_tried_in_either_method": [1], "starts": {"HSE06": 1, "r²SCAN": 11}, "largest_force_ev_per_angstrom": 0.009, "relaxed_positions_of_atoms_that_moved_over_0.15_angstrom": {"Al6": [6.12, 10.66, 2.19], "Al20": [0.93, 8.88, 2.74], "O21": [3.28, 10.59, 5.3], "O30": [1.11, 9.04, 4.47], "O34": [3.36, 9.44, 9.99], "O50": [5.93, 9.59, 3.65], "O52": [10.9, 1.49, 3.0], "O55": [1.3, 1.48, 8.51], "O56": [4.37, 11.25, 2.81], "O63": [10.49, 7.15, 3.1], "O66": [10.7, 9.25, 6.61], "O67": [0.87, 6.69, 6.05], "O71": [7.97, 8.07, 0.06], "O75": [0.73, 0.8, 0.48], "O86": [2.16, 10.15, 2.38], "O88": [2.36, 9.45, 7.36], "O90": [9.57, 8.08, 8.42], "Zr99": [3.83, 9.31, 3.45], "Zr101": [10.06, 7.92, 5.08], "Zr103": [8.84, 6.52, 9.43], "Zr104": [1.2, 2.27, 6.7], "Zr107": [1.62, 10.57, 9.51], "Zr110": [0.88, 7.7, 7.9], "Li111": [8.73, 7.16, 6.98]}}]}